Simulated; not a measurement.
{"formula": "Al11O15N", "space_group": "P1", "property": "point defect", "of": {"defect": "interstitial H"}, "method": {"name": "HSE06 supercell at one k-point, with the atoms held where r²SCAN left them after a search in PBEsol, and corrected for its size", "program": "VASP 6.6.1, with our DFT code for the band gap and the permittivities, and pydefect 0.10.1 for the correction", "known_error": "Hydrogen's levels were 0.09 eV from measured ones on average in eight semiconductors, though in wide gaps it came out deep where a shallow state is also seen."}, "notes": ["Charges from +1 to −1 were calculated, in a supercell of 108 atoms whose images lie 11.1 Å apart. There, at one mean-value k-point, away from Γ, VASP relaxed twelve defect structures with PBEsol, and then, with r²SCAN, the best at each charge that the defect held. A relaxation stops, often at its first step in the second functional, once it is predicted to gain under 4 meV more in the first or 8 meV in the second, and that gain is counted. One that runs out of steps may have up to 50 meV left. The size correction (after Kumagai and Oba) uses a static permittivity of 8.5 to 9.1 by axis.", "But for a few atoms, the crystal's cell is nearly 2 copies of a smaller one. The smaller cell's bands and phonon branches are folded into this one's zone, so a gap may be direct, or a state or mode lie at Γ, only by that folding.", "Only its likeliest places were calculated, so a lower one may have been missed. Only the nearest neighbours are listed, so longer bonds may be left out.", "The remaining notes are on the crystal's structure and ground state.", "The gap in r²SCAN is typically 20 to 30% too narrow, by our tests."], "caution": "Some of these results are doubtful; see the notes after them.", "structure": {"cell": {"a": 5.58, "b": 5.642, "c": 7.872, "alpha": 89.85, "beta": 88.84, "gamma": 89.77}, "sites": [["Al", "1a", 0, 0, 0], ["Al", "1a", 0.0009, 0.4875, 0.0002], ["Al", "1a", 0.0145, 0.2455, 0.6168], ["Al", "1a", 0.0311, 0.7396, 0.3555], ["Al", "1a", 0.2668, 0.2421, 0.2382], ["Al", "1a", 0.2721, 0.7498, 0.7372], ["Al", "1a", 0.5007, 0.745, 0.1191], ["Al", "1a", 0.5196, 0.236, 0.8568], ["Al", "1a", 0.5343, 0.002, 0.4844], ["Al", "1a", 0.5328, 0.4884, 0.4743], ["Al", "1a", 0.7596, 0.7499, 0.738], ["O", "1a", 0.0163, 0.9745, 0.7453], ["O", "1a", 0.0171, 0.5157, 0.7461], ["O", "1a", 0.035, 0.4869, 0.2278], ["O", "1a", 0.0365, 0.9951, 0.2283], ["O", "1a", 0.242, 0.7405, 0.978], ["O", "1a", 0.2484, 0.2436, 0.9927], ["O", "1a", 0.2812, 0.2465, 0.4818], ["O", "1a", 0.283, 0.7342, 0.4968], ["O", "1a", 0.497, 0.4889, 0.245], ["O", "1a", 0.4975, 0.9958, 0.2508], ["O", "1a", 0.5161, 0.5079, 0.7297], ["O", "1a", 0.7531, 0.2488, 0.4987], ["O", "1a", 0.7619, 0.7383, 0.4896], ["O", "1a", 0.7754, 0.7425, 0.9853], ["O", "1a", 0.7877, 0.2458, 0.972], ["N", "1a", 0.5149, 0.9737, 0.727]], "relaxed_in": "r²SCAN", "starting_structure": "a calculated one from the Materials Project"}, "values": {"host_band_gap_eV": 5.96, "stable_charges": null, "transition_levels": [{"charges": "+1/-1", "above_valence_band_eV": null, "below_conduction_band_eV": null}]}, "ground_state": {"method": "r²SCAN", "program": "our DFT code", "energy_above_hull_meV_per_atom": 53, "magnetic_order": "none"}, "notes_on_the_results": {"notes": ["VASP then ran HSE06 on two of the defect's structures and on the perfect cell, with the atoms held. Those are the states that were stable in r²SCAN or might become so, and the hybrid hasn't tested any other charge. The valence-band top is the perfect cell's highest level, moved by r²SCAN's step from its k-point to the true top, and the gap of 6.0 eV is HSE06's by our DFT code.", "As the Fermi level rises through the gap, the defect's charge seems to go from +1 to −1. (+1/−1) isn't settled: at a charge of 0, the search for a trapped electron found only one that has at most a quarter of its orbital on any one atom, and whose depth this method can't give. Such a carrier can still be a small polaron that one atom shares with its neighbours. By r²SCAN or r²SCAN+rVV10, with the self-interaction taken out, most that we examined had over two thirds of their orbital on seven atoms. Whatever that state's energy, the charges +1 and −1 cross 4.24 eV above the valence-band top and 1.72 eV below the conduction-band bottom, so the donor level is at least that deep. The charge of −1 may not be stable at all, since the state at a charge of 0 may lie lower.", "Counting from the valence-band top, the study from r²SCAN's energies, in the same gap, has (+1/−1) unsettled at 4.25 eV.", "At a charge of +1, it has 1 O at 1.00 Å. At a charge of −1, it has 2 Al at 1.60 Å.", "HSE06 often makes so wide a gap too narrow, by a few tenths of an eV or, in the widest, by over 2 eV, so levels may lie further from one edge or both than is given, and one just inside the true gap may be missed."]}, "run_times": {"this_property": ["Our DFT code, r²SCAN single point (27 atoms, 36 k-points): 31 s on 4 vCPUs (Intel Xeon Platinum 8375C).", "Our DFT code, HSE06 single point with band energies (27 atoms, 24 k-points, bands at 1 k-point): 1.7 min on 16 vCPUs (AMD EPYC).", "Our DFT code, r²SCAN single point with band energies (27 atoms, 72 k-points, bands at 4 k-points): 13 s on 16 vCPUs (AMD EPYC).", "Our DFT code, r²SCAN DFPT Γ-point phonons, permittivity and Born charges with their ground state (27 atoms, 36 k-points, further k-points of its own for the field's response): 62 s on 16 vCPUs (AMD EPYC).", "pydefect, finite-size charge corrections, 17 runs: 2 s each on 4 vCPUs, summing to 34 s.", "Its runs, timed or not, include those on the perfect crystal, and the semilocal search for the defect's structures."]}}